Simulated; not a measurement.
{"material": "amorphous B₀.₉Al₀.₁O₁.₅ on Ge", "family": "amorphous insulators on silicon, germanium and other cubic channels", "design": {"channel": "Ge", "host": "B", "guest": "Al", "share": 0.1, "nitrogen": 0}, "what": "one periodic stack of amorphous B₀.₉Al₀.₁O₁.₅ and Ge(001), with two interfaces", "formula": "Al6B58Ge88O112", "method": "A stack is periodic, with two abrupt interfaces on Ge(001), and has no native oxide, interlayer, hydrogen or fixed charge. The insulator has just enough extra anions to take the electrons of the faces' cut bonds. The insulator was melted and quenched between the faces by the learned potential PET-MAD, with every mass set to 25 u, under restraints that keep the channel whole, its back bonds free of anions, the anions apart and the film unpolarised. Then r²SCAN relaxed it for up to about eight steps at one k-point, with the channel's inner planes held, and lined up the two sides by the potentials at their atoms. The insulator's edges are medians over 6 cells of the glass alone, which PET-MAD quenched and r²SCAN relaxed. They are from PBE0 with 1/ε∞ of exact exchange, in one snapshot of PET-MAD's zero-point and 300 K vibrations. The channel's edges are HSE06's at r²SCAN's lattice, with the valence edge raised as spin–orbit coupling raises r²SCAN's. The code is our DFT code, but for the channel's lattice and spin–orbit shift and the glass's ε∞, which are VASP's.", "check_against_measurements": {"summary": "This method failed its check, against internal photoemission from one group on 12 channels and photoemission from seven groups on silicon. Between channels, a change in the insulator's conduction edge over the channel's valence edge was 0.68 eV off (root mean square), where 0.5 was allowed and predicting no change gives 0.70. A change of insulator was 0.69 eV off for electrons, against 0.64, and 0.87 for holes, against 0.92. Without silica, both were about twice as far off as predicting no change. Against internal photoemission, the conduction edges of insulators other than silica lay 0.5 eV too low on silicon, on average, and 0.5 eV too high on germanium. Barriers for holes were 0.7 eV too high on average, and Al₂O₃'s and HfO₂'s on silicon 0.9 to 2.3 eV too high. Nine of the alloy channels weren't compared, SiGe among them. The channel's gap, which the barrier for electrons subtracts, is unchecked, as are the density, the permittivity and the bonds.", "properties": {}}, "caveats": ["The potential feels no long-range field, and it sets where the ions near the interface end up, and so the interface's dipole. Melting eight pairs again in r²SCAN moved their mean barriers by up to 0.7 eV, and the standard errors leave that out.", "A stack has a gap if r²SCAN gives it over 0.3 eV at its one k-point. The others are averaged in, and the mean is unsound if they are the majority.", "By our own rule, a cell is partly crystallised if its cations' strongest Bragg peak is over half a perfect crystal's. Glassy ones have 0.15 to 0.4 of it, and some lie between.", "The hybrid's gaps of these glasses can miss those of real films by about 2 eV either way. Silica's is 9.9 eV against a measured 8.9 (Afanas'ev and Stesmans, 2000)."], "this_stack": {"electron_barrier_ev": 5.143, "hole_barrier_ev": 4.271, "r2scan_gap_at_one_k_point_ev": 0.731}, "mean_of_all_stacks": {"electron_barrier_ev": 5.152, "hole_barrier_ev": 4.262, "percent_with_a_gap": 50.0}, "partly_crystallised": false, "strongest_bragg_peak_of_the_cations": 0.126, "mean_atom_of_the_channel_faces": {"bonds_to_insulator_anions": 2.0, "bonds_to_insulator_cations": 0.062, "bonds_along_the_face": 0.0, "share_with_under_four_bonds": 0.062}, "largest_force_left_ev_angstrom": 0.165, "quench_ps": 14.4, "structure_from_learned_potential": {"lattice_angstrom": [[11.361, 0.0, 0.0], [0.0, 11.361, 0.0], [0.0, 0.0, 34.428]], "sites_fractional": [["Ge", 0.0188, 0.0335, 0.416], ["Ge", 0.2308, 0.2422, 0.411], ["Ge", 0.027, 0.5088, 0.3992], ["Ge", 0.2289, 0.7128, 0.4108], ["Ge", 0.5212, 0.0161, 0.4133], ["Ge", 0.7366, 0.2316, 0.4109], ["Ge", 0.5, 0.5322, 0.4121], ["Ge", 0.7439, 0.7034, 0.4196], ["Ge", 0.1391, 0.3711, 0.3629], ["Ge", 0.3729, 0.1204, 0.3738], ["Ge", 0.1258, 0.8783, 0.377], ["Ge", 0.3745, 0.6318, 0.3656], ["Ge", 0.6164, 0.3778, 0.3756], ["Ge", 0.8794, 0.1279, 0.3706], ["Ge", 0.6386, 0.8653, 0.3782], ["Ge", 0.8728, 0.6216, 0.369], ["Ge", 0.9999, 0.2501, 0.3283], ["Ge", 0.249, 0.9964, 0.332], ["Ge", 0.9997, 0.7564, 0.332], ["Ge", 0.2577, 0.5031, 0.326], ["Ge", 0.4966, 0.2501, 0.3323], ["Ge", 0.7519, 0.9956, 0.3325], ["Ge", 0.5084, 0.7589, 0.3308], ["Ge", 0.7441, 0.4952, 0.3308], ["Ge", 0.125, 0.125, 0.2887], ["Ge", 0.375, 0.375, 0.2887], ["Ge", 0.125, 0.625, 0.2887], ["Ge", 0.375, 0.875, 0.2887], ["Ge", 0.625, 0.125, 0.2887], ["Ge", 0.875, 0.375, 0.2887], ["Ge", 0.625, 0.625, 0.2887], ["Ge", 0.875, 0.875, 0.2887], ["Ge", 0.0, 0.0, 0.2475], ["Ge", 0.25, 0.25, 0.2475], ["Ge", 0.0, 0.5, 0.2475], ["Ge", 0.25, 0.75, 0.2475], ["Ge", 0.5, 0.0, 0.2475], ["Ge", 0.75, 0.25, 0.2475], ["Ge", 0.5, 0.5, 0.2475], ["Ge", 0.75, 0.75, 0.2475], ["Ge", 0.125, 0.375, 0.2062], ["Ge", 0.375, 0.125, 0.2062], ["Ge", 0.125, 0.875, 0.2062], ["Ge", 0.375, 0.625, 0.2062], ["Ge", 0.625, 0.375, 0.2062], ["Ge", 0.875, 0.125, 0.2062], ["Ge", 0.625, 0.875, 0.2062], ["Ge", 0.875, 0.625, 0.2062], ["Ge", 0.0, 0.25, 0.165], ["Ge", 0.25, 0.0, 0.165], ["Ge", 0.0, 0.75, 0.165], ["Ge", 0.25, 0.5, 0.165], ["Ge", 0.5, 0.25, 0.165], ["Ge", 0.75, 0.0, 0.165], ["Ge", 0.5, 0.75, 0.165], ["Ge", 0.75, 0.5, 0.165], ["Ge", 0.125, 0.125, 0.1237], ["Ge", 0.375, 0.375, 0.1237], ["Ge", 0.125, 0.625, 0.1237], ["Ge", 0.375, 0.875, 0.1237], ["Ge", 0.625, 0.125, 0.1237], ["Ge", 0.875, 0.375, 0.1237], ["Ge", 0.625, 0.625, 0.1237], ["Ge", 0.875, 0.875, 0.1237], ["Ge", 0.9977, 0.9988, 0.082], ["Ge", 0.2457, 0.2518, 0.084], ["Ge", 0.9974, 0.5049, 0.0804], ["Ge", 0.2463, 0.7525, 0.081], ["Ge", 0.4994, 0.0019, 0.0817], ["Ge", 0.7563, 0.2451, 0.082], ["Ge", 0.5026, 0.4999, 0.0843], ["Ge", 0.7528, 0.7531, 0.0814], ["Ge", 0.1221, 0.3709, 0.0411], ["Ge", 0.3641, 0.1222, 0.0442], ["Ge", 0.1076, 0.8635, 0.0394], ["Ge", 0.3771, 0.6222, 0.0439], ["Ge", 0.6278, 0.375, 0.0448], ["Ge", 0.8607, 0.1044, 0.0386], ["Ge", 0.6242, 0.8792, 0.0399], ["Ge", 0.8895, 0.6463, 0.0382], ["Ge", 0.0186, 0.214, 0.0035], ["Ge", 0.2242, 0.009, 0.004], ["Ge", 0.9813, 0.7829, 0.9799], ["Ge", 0.2803, 0.4715, 0.0048], ["Ge", 0.4782, 0.2642, 0.0084], ["Ge", 0.7349, 0.9562, 0.981], ["Ge", 0.5181, 0.7279, 0.0017], ["Ge", 0.7368, 0.5259, 0.0078], ["O", 0.7204, 0.1152, 0.6469], ["O", 0.5723, 0.3251, 0.6381], ["O", 0.5915, 0.4002, 0.7594], ["O", 0.6534, 0.2704, 0.7101], ["B", 0.9971, 0.974, 0.8786], ["O", 0.8178, 0.6988, 0.4652], ["O", 0.2962, 0.2827, 0.8917], ["B", 0.9119, 0.241, 0.5936], ["O", 0.9167, 0.7757, 0.6686], ["O", 0.1883, 0.0654, 0.8183], ["B", 0.8533, 0.6754, 0.661], ["B", 0.1873, 0.8661, 0.8807], ["O", 0.0885, 0.9208, 0.8973], ["O", 0.0365, 0.0494, 0.5123], ["B", 0.7423, 0.2829, 0.49], ["B", 0.9571, 0.4131, 0.4702], ["O", 0.4626, 0.6576, 0.8526], ["B", 0.297, 0.9807, 0.9265], ["B", 0.5687, 0.7073, 0.8593], ["O", 0.315, 0.0995, 0.9231], ["O", 0.7613, 0.1001, 0.7561], ["B", 0.9871, 0.4788, 0.8292], ["B", 0.4677, 0.0199, 0.6924], ["O", 0.1168, 0.6112, 0.4254], ["O", 0.1291, 0.6199, 0.7198], ["O", 0.9506, 0.6437, 0.5159], ["B", 0.3724, 0.6465, 0.4712], ["B", 0.5557, 0.4319, 0.6538], ["O", 0.4764, 0.1093, 0.6674], ["B", 0.8575, 0.3592, 0.8782], ["O", 0.9873, 0.479, 0.7898], ["Al", 0.1858, 0.6321, 0.8537], ["B", 0.0886, 0.9962, 0.8129], ["Al", 0.4407, 0.7779, 0.7066], ["B", 0.9286, 0.4418, 0.757], ["B", 0.8764, 0.6137, 0.4864], ["Al", 0.138, 0.2541, 0.4842], ["O", 0.4092, 0.6637, 0.5086], ["O", 0.963, 0.7092, 0.7486], ["O", 0.7378, 0.669, 0.6712], ["O", 0.793, 0.2632, 0.5254], ["B", 0.6189, 0.7729, 0.5788], ["O", 0.5486, 0.7478, 0.6741], ["O", 0.4984, 0.8239, 0.7506], ["O", 0.2696, 0.9866, 0.7601], ["B", 0.826, 0.0851, 0.6728], ["B", 0.4224, 0.8771, 0.5865], ["O", 0.741, 0.1038, 0.9518], ["O", 0.6306, 0.9542, 0.7819], ["O", 0.6832, 0.3068, 0.9494], ["B", 0.1284, 0.6485, 0.5718], ["B", 0.4098, 0.5861, 0.8249], ["O", 0.3761, 0.4525, 0.5943], ["O", 0.9135, 0.3939, 0.847], ["O", 0.87, 0.1739, 0.692], ["O", 0.7928, 0.48, 0.9619], ["B", 0.8694, 0.8674, 0.6898], ["O", 0.1142, 0.1494, 0.436], ["O", 0.5437, 0.0095, 0.7222], ["O", 0.6665, 0.1561, 0.8808], ["O", 0.6621, 0.5848, 0.7767], ["B", 0.7114, 0.0437, 0.7854], ["B", 0.2636, 0.4744, 0.5835], ["B", 0.4451, 0.1498, 0.8258], ["O", 0.5556, 0.1653, 0.976], ["B", 0.5845, 0.8073, 0.9295], ["B", 0.01, 0.7456, 0.5245], ["O", 0.2514, 0.3136, 0.4549], ["O", 0.5159, 0.4876, 0.5137], ["O", 0.0011, 0.9971, 0.8394], ["O", 0.0216, 0.3495, 0.495], ["O", 0.8818, 0.9098, 0.9852], ["O", 0.8327, 0.333, 0.5883], ["O", 0.4775, 0.511, 0.8022], ["B", 0.6897, 0.8564, 0.5256], ["O", 0.8667, 0.1298, 0.5989], ["O", 0.2301, 0.6037, 0.9013], ["B", 0.1296, 0.0839, 0.5364], ["O", 0.3181, 0.6908, 0.7066], ["B", 0.3376, 0.1691, 0.8914], ["B", 0.8593, 0.7661, 0.7527], ["B", 0.0154, 0.6141, 0.7321], ["O", 0.5602, 0.1763, 0.8201], ["O", 0.6578, 0.7438, 0.6139], ["O", 0.1742, 0.4159, 0.9276], ["O", 0.7871, 0.7476, 0.7833], ["O", 0.773, 0.4175, 0.898], ["O", 0.0549, 0.55, 0.8499], ["O", 0.5888, 0.7687, 0.8928], ["B", 0.2475, 0.9907, 0.5895], ["O", 0.6407, 0.3478, 0.4873], ["O", 0.3979, 0.8398, 0.6236], ["O", 0.5253, 0.8488, 0.5695], ["O", 0.6318, 0.122, 0.4217], ["O", 0.1898, 0.3798, 0.5811], ["O", 0.041, 0.6371, 0.5985], ["B", 0.6615, 0.046, 0.5472], ["O", 0.3761, 0.1291, 0.7941], ["O", 0.9678, 0.85, 0.5121], ["B", 0.7499, 0.4002, 0.9369], ["O", 0.9608, 0.2655, 0.9581], ["O", 0.1912, 0.1757, 0.5233], ["B", 0.0857, 0.362, 0.5992], ["O", 0.4061, 0.1291, 0.8626], ["B", 0.4686, 0.5296, 0.5983], ["O", 0.9547, 0.962, 0.4559], ["O", 0.6265, 0.6217, 0.9895], ["O", 0.1307, 0.1211, 0.985], ["O", 0.5792, 0.0651, 0.5187], ["O", 0.2935, 0.5833, 0.8215], ["O", 0.4801, 0.9938, 0.4622], ["O", 0.5347, 0.5284, 0.6307], ["O", 0.6881, 0.7526, 0.5453], ["O", 0.3438, 0.951, 0.5686], ["B", 0.6419, 0.719, 0.6534], ["O", 0.7391, 0.0752, 0.8237], ["B", 0.6577, 0.194, 0.9584], ["O", 0.6774, 0.8788, 0.9407], ["O", 0.1502, 0.0282, 0.5711], ["O", 0.0379, 0.4404, 0.6244], ["O", 0.559, 0.4526, 0.6935], ["O", 0.3839, 0.928, 0.6844], ["O", 0.3973, 0.5445, 0.4508], ["O", 0.029, 0.2568, 0.5928], ["B", 0.2171, 0.5311, 0.9301], ["O", 0.0774, 0.9309, 0.7797], ["B", 0.7655, 0.3376, 0.5559], ["B", 0.6093, 0.4167, 0.5187], ["B", 0.1741, 0.9109, 0.7565], ["B", 0.7499, 0.1169, 0.6072], ["O", 0.305, 0.7353, 0.4552], ["B", 0.9977, 0.5531, 0.6232], ["O", 0.629, 0.8769, 0.4914], ["O", 0.6617, 0.7057, 0.8343], ["O", 0.1749, 0.8237, 0.7304], ["O", 0.8312, 0.8556, 0.7269], ["Al", 0.7966, 0.2284, 0.7332], ["O", 0.9016, 0.0058, 0.8994], ["O", 0.4909, 0.6098, 0.5693], ["B", 0.6529, 0.1365, 0.8424], ["O", 0.9757, 0.397, 0.4306], ["O", 0.8686, 0.4948, 0.4787], ["O", 0.6157, 0.6216, 0.4304], ["O", 0.2308, 0.5857, 0.5725], ["B", 0.3399, 0.92, 0.6459], ["O", 0.253, 0.9868, 0.6302], ["B", 0.2776, 0.0612, 0.7913], ["O", 0.8601, 0.3461, 0.755], ["B", 0.2088, 0.7108, 0.7198], ["Al", 0.7973, 0.1111, 0.901], ["O", 0.7381, 0.9536, 0.5444], ["O", 0.7988, 0.242, 0.458], ["O", 0.904, 0.5785, 0.6454], ["O", 0.8544, 0.9711, 0.67], ["O", 0.8902, 0.2448, 0.8952], ["B", 0.6004, 0.3783, 0.7214], ["O", 0.2391, 0.5685, 0.9678], ["O", 0.0965, 0.2404, 0.9036], ["O", 0.3844, 0.3678, 0.9847], ["B", 0.4726, 0.5869, 0.5306], ["B", 0.5572, 0.926, 0.7522], ["Al", 0.5961, 0.2032, 0.6663], ["O", 0.662, 0.113, 0.5806], ["O", 0.9515, 0.5124, 0.7253], ["B", 0.9912, 0.2497, 0.9207], ["B", 0.5747, 0.5029, 0.7805], ["O", 0.6738, 0.415, 0.5524], ["O", 0.1765, 0.7864, 0.8527], ["O", 0.2826, 0.936, 0.9633], ["B", 0.9892, 0.9542, 0.4946], ["O", 0.2934, 0.9059, 0.8954], ["B", 0.6993, 0.6798, 0.798], ["B", 0.1924, 0.3151, 0.9081], ["O", 0.1138, 0.7348, 0.5443], ["O", 0.4928, 0.78, 0.9543], ["B", 0.5627, 0.9792, 0.4906]]}, "structure_after_r2scan": {"lattice_angstrom": [[11.361, 0.0, 0.0], [0.0, 11.361, 0.0], [0.0, 0.0, 34.428]], "sites_fractional": [["Ge", 0.0179, 0.0362, 0.4157], ["Ge", 0.2277, 0.2478, 0.411], ["Ge", 0.0247, 0.5116, 0.3973], ["Ge", 0.2264, 0.7175, 0.4094], ["Ge", 0.5182, 0.0208, 0.4108], ["Ge", 0.7299, 0.2321, 0.4098], ["Ge", 0.5013, 0.5388, 0.4103], ["Ge", 0.7394, 0.712, 0.4178], ["Ge", 0.1367, 0.3732, 0.3622], ["Ge", 0.3699, 0.1258, 0.3734], ["Ge", 0.1254, 0.8835, 0.3766], ["Ge", 0.3732, 0.6353, 0.3648], ["Ge", 0.6138, 0.3801, 0.3756], ["Ge", 0.8763, 0.13, 0.3711], ["Ge", 0.6344, 0.8703, 0.3771], ["Ge", 0.8694, 0.6246, 0.369], ["Ge", 0.9991, 0.2492, 0.3279], ["Ge", 0.2493, 0.9984, 0.3311], ["Ge", 0.0, 0.7569, 0.3317], ["Ge", 0.2582, 0.5033, 0.3255], ["Ge", 0.4967, 0.2519, 0.3316], ["Ge", 0.752, 0.997, 0.3315], ["Ge", 0.5083, 0.7598, 0.3294], ["Ge", 0.7437, 0.4958, 0.3304], ["Ge", 0.125, 0.125, 0.2887], ["Ge", 0.375, 0.375, 0.2887], ["Ge", 0.125, 0.625, 0.2887], ["Ge", 0.375, 0.875, 0.2887], ["Ge", 0.625, 0.125, 0.2887], ["Ge", 0.875, 0.375, 0.2887], ["Ge", 0.625, 0.625, 0.2887], ["Ge", 0.875, 0.875, 0.2887], ["Ge", 0.0, 0.0, 0.2475], ["Ge", 0.25, 0.25, 0.2475], ["Ge", 0.0, 0.5, 0.2475], ["Ge", 0.25, 0.75, 0.2475], ["Ge", 0.5, 0.0, 0.2475], ["Ge", 0.75, 0.25, 0.2475], ["Ge", 0.5, 0.5, 0.2475], ["Ge", 0.75, 0.75, 0.2475], ["Ge", 0.125, 0.375, 0.2062], ["Ge", 0.375, 0.125, 0.2062], ["Ge", 0.125, 0.875, 0.2062], ["Ge", 0.375, 0.625, 0.2062], ["Ge", 0.625, 0.375, 0.2062], ["Ge", 0.875, 0.125, 0.2062], ["Ge", 0.625, 0.875, 0.2062], ["Ge", 0.875, 0.625, 0.2062], ["Ge", 0.0, 0.25, 0.165], ["Ge", 0.25, 0.0, 0.165], ["Ge", 0.0, 0.75, 0.165], ["Ge", 0.25, 0.5, 0.165], ["Ge", 0.5, 0.25, 0.165], ["Ge", 0.75, 0.0, 0.165], ["Ge", 0.5, 0.75, 0.165], ["Ge", 0.75, 0.5, 0.165], ["Ge", 0.125, 0.125, 0.1237], ["Ge", 0.375, 0.375, 0.1237], ["Ge", 0.125, 0.625, 0.1237], ["Ge", 0.375, 0.875, 0.1237], ["Ge", 0.625, 0.125, 0.1237], ["Ge", 0.875, 0.375, 0.1237], ["Ge", 0.625, 0.625, 0.1237], ["Ge", 0.875, 0.875, 0.1237], ["Ge", 0.0041, 0.9942, 0.0858], ["Ge", 0.2448, 0.2533, 0.0839], ["Ge", 0.9959, 0.506, 0.0803], ["Ge", 0.2506, 0.7468, 0.082], ["Ge", 0.4957, 0.0044, 0.0836], ["Ge", 0.7518, 0.242, 0.0804], ["Ge", 0.5017, 0.5009, 0.083], ["Ge", 0.75, 0.7552, 0.0815], ["Ge", 0.1219, 0.3726, 0.0401], ["Ge", 0.3683, 0.1267, 0.0445], ["Ge", 0.1114, 0.8624, 0.044], ["Ge", 0.3748, 0.6218, 0.0402], ["Ge", 0.6296, 0.3777, 0.0421], ["Ge", 0.8879, 0.1031, 0.0396], ["Ge", 0.6109, 0.8778, 0.0412], ["Ge", 0.887, 0.6504, 0.0383], ["Ge", 0.0344, 0.2108, 0.0013], ["Ge", 0.2305, 0.0029, 0.0098], ["Ge", 0.9647, 0.816, 0.9915], ["Ge", 0.2743, 0.4724, 0.0019], ["Ge", 0.4773, 0.2694, 0.0077], ["Ge", 0.7103, 0.9701, 0.984], ["Ge", 0.518, 0.7279, 0.9992], ["Ge", 0.7388, 0.5293, 0.0057], ["O", 0.7038, 0.1026, 0.6453], ["O", 0.5682, 0.3132, 0.6384], ["O", 0.6098, 0.4098, 0.7582], ["O", 0.6467, 0.2598, 0.7117], ["B", 0.9885, 0.9437, 0.8886], ["O", 0.8161, 0.7208, 0.4631], ["O", 0.3041, 0.2135, 0.8949], ["B", 0.8884, 0.2289, 0.5912], ["O", 0.8994, 0.7565, 0.6581], ["O", 0.1729, 0.9983, 0.826], ["B", 0.8239, 0.6631, 0.6553], ["B", 0.1712, 0.8217, 0.8927], ["O", 0.081, 0.8934, 0.9076], ["O", 0.0193, 0.0707, 0.5114], ["B", 0.7338, 0.2882, 0.4877], ["B", 0.9574, 0.4279, 0.4687], ["O", 0.4823, 0.6828, 0.8461], ["B", 0.298, 0.9228, 0.938], ["B", 0.5902, 0.7232, 0.8559], ["O", 0.3237, 0.039, 0.931], ["O", 0.729, 0.0744, 0.7589], ["B", 0.0001, 0.4482, 0.8249], ["B", 0.4458, 0.0134, 0.6932], ["O", 0.1137, 0.616, 0.4228], ["O", 0.0944, 0.5949, 0.7069], ["O", 0.9566, 0.6646, 0.5112], ["B", 0.363, 0.6418, 0.47], ["B", 0.5576, 0.4222, 0.6529], ["O", 0.4642, 0.1034, 0.669], ["B", 0.8713, 0.3399, 0.8768], ["O", 0.9865, 0.4522, 0.7857], ["Al", 0.2003, 0.6021, 0.8522], ["B", 0.0665, 0.9397, 0.8213], ["Al", 0.4053, 0.7684, 0.7021], ["B", 0.9278, 0.3981, 0.7553], ["B", 0.8813, 0.6357, 0.4821], ["Al", 0.1264, 0.2649, 0.483], ["O", 0.3865, 0.6497, 0.509], ["O", 0.9077, 0.6511, 0.7342], ["O", 0.7112, 0.6742, 0.6683], ["O", 0.7814, 0.2654, 0.5235], ["B", 0.5887, 0.7613, 0.5747], ["O", 0.513, 0.7287, 0.6707], ["O", 0.4656, 0.8044, 0.7467], ["O", 0.2346, 0.9304, 0.7638], ["B", 0.8083, 0.0627, 0.6693], ["B", 0.3997, 0.8762, 0.5825], ["O", 0.7352, 0.1108, 0.9547], ["O", 0.5983, 0.9237, 0.7823], ["O", 0.6839, 0.3136, 0.9461], ["B", 0.1064, 0.6256, 0.5766], ["B", 0.4259, 0.612, 0.8186], ["O", 0.3626, 0.4376, 0.6011], ["O", 0.9309, 0.3648, 0.8453], ["O", 0.8493, 0.1375, 0.6945], ["O", 0.8009, 0.4801, 0.9609], ["B", 0.866, 0.8522, 0.6798], ["O", 0.1092, 0.1557, 0.4353], ["O", 0.5119, 0.9986, 0.7252], ["O", 0.6622, 0.1322, 0.8827], ["O", 0.6875, 0.591, 0.7772], ["B", 0.6819, 0.0107, 0.7871], ["B", 0.247, 0.4553, 0.5928], ["B", 0.4263, 0.0812, 0.8309], ["O", 0.5466, 0.1771, 0.9718], ["B", 0.599, 0.8117, 0.9284], ["B", 0.0287, 0.7507, 0.5251], ["O", 0.243, 0.3218, 0.4545], ["O", 0.4883, 0.4698, 0.5137], ["O", 0.982, 0.9479, 0.8489], ["O", 0.0144, 0.3655, 0.4958], ["O", 0.8596, 0.9675, 0.0046], ["O", 0.8076, 0.3201, 0.5882], ["O", 0.4892, 0.5363, 0.7946], ["B", 0.6661, 0.8415, 0.5221], ["O", 0.8452, 0.1175, 0.5961], ["O", 0.265, 0.5326, 0.8919], ["B", 0.1145, 0.101, 0.5359], ["O", 0.2748, 0.6945, 0.6993], ["B", 0.3392, 0.0979, 0.8968], ["B", 0.8553, 0.7534, 0.7436], ["B", 0.9845, 0.5689, 0.7208], ["O", 0.5322, 0.1347, 0.8266], ["O", 0.6245, 0.7365, 0.6106], ["O", 0.1951, 0.3653, 0.9274], ["O", 0.7973, 0.766, 0.7781], ["O", 0.7984, 0.4104, 0.8972], ["O", 0.0759, 0.5156, 0.8436], ["O", 0.6071, 0.7781, 0.8915], ["B", 0.2308, 0.9977, 0.5869], ["O", 0.63, 0.3499, 0.485], ["O", 0.3839, 0.8482, 0.6208], ["O", 0.496, 0.8362, 0.5639], ["O", 0.6293, 0.122, 0.424], ["O", 0.1774, 0.3577, 0.5917], ["O", 0.0014, 0.6055, 0.5943], ["B", 0.6413, 0.03, 0.5449], ["O", 0.3589, 0.0558, 0.7991], ["O", 0.0251, 0.8646, 0.5141], ["B", 0.7621, 0.3996, 0.9352], ["O", 0.9668, 0.2505, 0.9563], ["O", 0.18, 0.1902, 0.5228], ["B", 0.0638, 0.3441, 0.6023], ["O", 0.3932, 0.0433, 0.8671], ["B", 0.4552, 0.5143, 0.5996], ["O", 0.9621, 0.9591, 0.4562], ["O", 0.6271, 0.6226, 0.9873], ["O", 0.1396, 0.1077, 0.9848], ["O", 0.5599, 0.0519, 0.5165], ["O", 0.3088, 0.6098, 0.8167], ["O", 0.4658, 0.9896, 0.458], ["O", 0.5347, 0.5158, 0.6287], ["O", 0.6595, 0.7377, 0.542], ["O", 0.3214, 0.9507, 0.565], ["B", 0.6097, 0.7104, 0.6501], ["O", 0.7128, 0.0339, 0.8259], ["B", 0.6524, 0.2039, 0.9562], ["O", 0.6934, 0.8795, 0.9429], ["O", 0.1345, 0.0411, 0.5697], ["O", 0.0064, 0.419, 0.6267], ["O", 0.568, 0.4475, 0.6921], ["O", 0.3605, 0.9258, 0.6826], ["O", 0.3968, 0.5453, 0.4484], ["O", 0.0058, 0.2454, 0.5898], ["B", 0.2332, 0.4818, 0.9243], ["O", 0.0449, 0.8795, 0.7877], ["B", 0.7448, 0.3309, 0.555], ["B", 0.5883, 0.4076, 0.5175], ["B", 0.1326, 0.8649, 0.7605], ["B", 0.7294, 0.1025, 0.605], ["O", 0.2997, 0.7342, 0.4546], ["B", 0.9599, 0.5278, 0.6216], ["O", 0.6074, 0.8651, 0.4879], ["O", 0.6885, 0.7181, 0.8334], ["O", 0.1131, 0.7874, 0.7317], ["O", 0.8509, 0.8494, 0.7188], ["Al", 0.7807, 0.1961, 0.7358], ["O", 0.9011, 0.9932, 0.91], ["O", 0.4654, 0.5928, 0.5693], ["B", 0.6344, 0.1008, 0.8458], ["O", 0.9821, 0.4001, 0.4304], ["O", 0.8741, 0.518, 0.4728], ["O", 0.6177, 0.6232, 0.4301], ["O", 0.2085, 0.5661, 0.5842], ["B", 0.3235, 0.9258, 0.6431], ["O", 0.2391, 0.9953, 0.6276], ["B", 0.2553, 0.9949, 0.7969], ["O", 0.8626, 0.3002, 0.7588], ["B", 0.1642, 0.6928, 0.7126], ["Al", 0.7943, 0.0955, 0.9034], ["O", 0.7166, 0.9363, 0.5418], ["O", 0.7952, 0.2536, 0.456], ["O", 0.8637, 0.5567, 0.6429], ["O", 0.8406, 0.9529, 0.6594], ["O", 0.8913, 0.2235, 0.8944], ["B", 0.6079, 0.3758, 0.721], ["O", 0.2307, 0.5443, 0.9594], ["O", 0.0983, 0.2002, 0.9028], ["O", 0.3817, 0.3697, 0.9846], ["B", 0.4467, 0.5699, 0.5308], ["B", 0.5238, 0.9056, 0.7518], ["Al", 0.5863, 0.1937, 0.6677], ["O", 0.6415, 0.0947, 0.5787], ["O", 0.9458, 0.454, 0.7203], ["B", 0.9942, 0.2227, 0.9193], ["B", 0.5935, 0.5169, 0.7773], ["O", 0.6496, 0.4038, 0.5519], ["O", 0.1517, 0.7433, 0.865], ["O", 0.2861, 0.8953, 0.9768], ["B", 0.0002, 0.9639, 0.4944], ["O", 0.2789, 0.8406, 0.9102], ["B", 0.7213, 0.6915, 0.7963], ["B", 0.2029, 0.2615, 0.9085], ["O", 0.1131, 0.7179, 0.5511], ["O", 0.5032, 0.7871, 0.9519], ["B", 0.5443, 0.9695, 0.4872]]}, "definitions": "The barrier for holes is the channel's valence edge less the insulator's, and that for electrons is the insulator's conduction edge less the channel's. By our own rule, the glass's valence edge passes over one filled level for every 20 anions, which in oxides usually puts it 0.2 to 0.7 eV under the highest, and with nitrogen can put it further. Its conduction edge passes over up to as many empty levels that are spread over fewer than ten atoms.", "run_times": ["r²SCAN and HSE06 on the channel's crystal in our DFT code (8 atoms): 44 s on 16 vCPUs (Intel Xeon).", "melt, quench and vibrations of the glass with PET-MAD, 6 runs (130 atoms): 1,109 to 1,446 s each on 4 vCPUs (Intel Xeon).", "r²SCAN relaxation of the glass in our DFT code, 6 runs (130 atoms): 233 to 2,054 s each on 16 vCPUs (AMD EPYC, Intel Xeon).", "levels of the glass in our DFT code, once with HSE06 and twice with dielectric-dependent PBE0, 6 runs (130 atoms): 219 to 491 s each on 16 vCPUs (AMD EPYC, Intel Xeon).", "melt and quench of the insulator on the channel with PET-MAD, 10 runs (264 atoms): 1,497 to 3,263 s each on 16 vCPUs (AMD EPYC).", "r²SCAN relaxation of the stack in our DFT code, 10 runs (264 atoms): 320 to 585 s each on 16 vCPUs (AMD EPYC, Intel Xeon)."]}